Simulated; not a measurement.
{"formula": "RbB3O5", "space_group": "P2_12_12_1", "property": "effective masses", "method": {"name": "r²SCAN without spin–orbit coupling or phonons, as the bare bands' conductivity masses, averaged over each edge's carriers at 300 K", "program": "The DFT code and BoltzTraP2 26.3.1", "known_error": "We have no test on bands as narrow as its holes', whose masses depend strongly on the functional, and whose real carriers often hop as small polarons, while in our tests the electrons' masses of 12 semiconductors were 8% off HSE06's."}, "notes": ["A carrier's mass is the harmonic mean over directions.", "The distance to the next band is the least at one k-point, among the states within 0.1 eV of the edge.", "Coordinates of k are in the reciprocal axes of the conventional cell.", "The remaining notes are on the crystal's structure and ground state.", "The gap in r²SCAN is typically 20 to 30% too narrow, by our tests."], "structure": {"cell": {"a": 6.226, "b": 8.461, "c": 8.735}, "sites": [["Rb", "4a", 0.134, 0.1566, 0.3964], ["B", "4a", 0.128, 0.21, 0.7974], ["B", "4a", 0.1315, 0.4996, 0.7563], ["B", "4a", 0.2149, 0.3805, 0.0087], ["O", "4a", 0.0909, 0.061, 0.7435], ["O", "4a", 0.1292, 0.3357, 0.6997], ["O", "4a", 0.1736, 0.2298, 0.9515], ["O", "4a", 0.2175, 0.5072, 0.9131], ["O", "4a", 0.2359, 0.3946, 0.1628]], "relaxed_in": "r²SCAN", "starting_structure": "a measured one from the Crystallography Open Database"}, "values": {"electron_mass_mₑ": 0.6, "electron_masses_by_direction_mₑ": {"along a": 0.51, "along c": 0.64, "along b": 0.67}, "electron_density_of_states_mass_mₑ": 0.6, "effective_density_of_conduction_states_at_300_K_per_cm3": 1.2e+19, "conduction_bottom_at": "Γ", "distance_to_the_next_conduction_band_eV": 1.03, "hole_mass_mₑ": 11, "hole_masses_by_direction_mₑ": {"along c": 8.2, "along b": 9.8, "along a": 26}, "hole_density_of_states_mass_mₑ": 14, "effective_density_of_valence_states_at_300_K_per_cm3": 1.3e+21, "valence_top_at": "near k = (0, 0.26, 0)", "distance_to_the_next_valence_band_eV": 0.0}, "ground_state": {"method": "r²SCAN", "program": "dft", "energy_above_hull_meV_per_atom": 1, "magnetic_order": "none"}, "run_times": {"this_property": ["r²SCAN single point with band energies, 5 runs (36 atoms, 24 k-points): from 15 s (bands at 30 k-points) to 73 s (bands at 320 k-points) on 16 vCPUs (AMD EPYC), summing to 3.8 min.", "r²SCAN single point with band energies (36 atoms, 24 k-points, bands at 1 k-point): 21 s on 4 vCPUs (AMD EPYC).", "BoltzTraP2, band interpolation and Boltzmann transport (36 atoms, 7 bands, 368 irreducible k-points): 3 s on 4 vCPUs (AMD EPYC).", "Together these used 63 vCPU-minutes."]}}